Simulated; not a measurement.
{"series": "Core levels after a step on hydroxylated hexagonal La₂O₃(0001), with 10.0 OH per nm²: ZrL₄ binds at O–H and loses L as HL", "what_changes": "the ligand L", "about": "These values are gathered from the members' own records, and the series may have further members that aren't given here. A pair of members is compared in the methods that have both. The methods disagree on it if two put it in opposite orders, each by more than any stated margin, and it's otherwise too close to tell if one is within that margin. Signs are counted likewise. A percentage is null where the mean size is within the margin. Agreement between methods doesn't show that they're right.", "quantities": [{"quantity": "Zr 3d5/2 binding energy from the clean face's vacuum level, in eV", "methods_and_checks": ["Plane-wave PAW DFT in VASP 6.6.1, as the difference of total energies with and without a core hole, corrected on a surface for the hole's periodic images. Each functional takes the same structure, which r²SCAN+rVV10 in our DFT code relaxed, mostly from a learned potential's proposal. Each element's binding energies are tied to one measured line, so the functionals' agreement on their size shows little, and it's their changes between members that test them. The runs have a frozen core, and on our test molecules r²SCAN's 2p shifts of Al, Si, P and S were on average 6 to 7% larger than all-electron PySCF's, by up to 0.6 eV, and some metals' were off by as large a share or more. A small shift whose initial- and final-state parts nearly cancel can be off by a larger one. A member with unlike atoms of an element gives the sort that its note names. Unless the quantity names an element, that atom can be of another element from one member to the next, as the one that binds comes first. Outside metals each face has its own zero, its vacuum level, so a change of binding energy between faces includes that of their potentials, and spectra wouldn't show it as it stands. Members can differ in their site and coverage, and their own records have the known errors."], "members": [{"member": "Cl", "note": "3d5/2 of Zr in Cl3Zr, bonded to 3 Cl, and to 3 O of the surface; its own record has a doubt; its sort is unchecked against measurements. Its energy was slow to settle, as La₂O₃'s is without a hole too.", "r²SCAN": 185.5, "HSE06": 185.53, "PBEsol": 185.09}, {"member": "NEtMe", "note": "3d5/2 of Zr in C9H24N3Zr, bonded to 3 N, and to 2 O of the surface; its own record has a doubt; its sort is unchecked against measurements. Its energy was slow to settle, as La₂O₃'s is without a hole too.", "r²SCAN": 184.04, "HSE06": 184.02, "PBEsol": 183.71}, {"member": "NMe₂", "note": "3d5/2 of Zr in C6H18N3Zr, bonded to 3 N, and to 3 O of the surface; its own record has a doubt; its sort is unchecked against measurements. Its energy was slow to settle, as La₂O₃'s is without a hole too.", "r²SCAN": 183.95, "HSE06": 183.94, "PBEsol": 183.6}], "agreement": {"margin": 0.1, "all methods": {"on_each_member's_sign": {"agree": 3, "disagree": 0}, "on_each_pair's_order": {"agree": 2, "disagree": 0, "too_close_to_tell": 1}}, "HSE06 against r²SCAN": {"on_each_member's_sign": {"agree": 3, "disagree": 0}, "on_each_pair's_order": {"agree": 2, "disagree": 0, "too_close_to_tell": 1}, "mean_difference": 0.0, "mean_absolute_difference_as_percent_of_the_mean_size": 0.0, "mean_absolute_difference_in_changes_between_members_as_percent_of_their_mean_size": 3.2}, "PBEsol against r²SCAN": {"on_each_member's_sign": {"agree": 3, "disagree": 0}, "on_each_pair's_order": {"agree": 2, "disagree": 0, "too_close_to_tell": 1}, "mean_difference": -0.363, "mean_absolute_difference_as_percent_of_the_mean_size": 0.2, "mean_absolute_difference_in_changes_between_members_as_percent_of_their_mean_size": 5.2}}}, {"quantity": "shift from the substrate's own line, of a surface atom that the species has changed, in eV", "methods_and_checks": ["Plane-wave PAW DFT in VASP 6.6.1, as the difference of total energies with and without a core hole, corrected on a surface for the hole's periodic images. Each functional takes the same structure, which r²SCAN+rVV10 in our DFT code relaxed, mostly from a learned potential's proposal. Each element's binding energies are tied to one measured line, so the functionals' agreement on their size shows little, and it's their changes between members that test them. The runs have a frozen core, and on our test molecules r²SCAN's 2p shifts of Al, Si, P and S were on average 6 to 7% larger than all-electron PySCF's, by up to 0.6 eV, and some metals' were off by as large a share or more. A small shift whose initial- and final-state parts nearly cancel can be off by a larger one. A member with unlike atoms of an element gives the sort that its note names. Unless the quantity names an element, that atom can be of another element from one member to the next, as the one that binds comes first. Outside metals each face has its own zero, its vacuum level, so a change of binding energy between faces includes that of their potentials, and spectra wouldn't show it as it stands. Members can differ in their site and coverage, and their own records have the known errors."], "members": [{"member": "Cl", "note": "1s of surface O bonded to 3 La, and to Zr of the species; its own record has a doubt; its sort is unchecked against measurements. Its energy was slow to settle, as La₂O₃'s is without a hole too.", "r²SCAN": 1.08, "HSE06": 1.13, "PBEsol": 0.99}, {"member": "NEtMe", "note": "1s of surface O bonded to 2 La, and to Zr of the species; its own record has a doubt; its sort is unchecked against measurements. Its energy was slow to settle, as La₂O₃'s is without a hole too.", "r²SCAN": 0.63, "HSE06": 0.65, "PBEsol": 0.54}, {"member": "NMe₂", "note": "1s of surface O bonded to 2 La, and to Zr of the species; its own record has a doubt; its sort is unchecked against measurements. Its energy was slow to settle, as La₂O₃'s is without a hole too.", "r²SCAN": 0.25, "HSE06": 0.27, "PBEsol": 0.18}], "agreement": {"margin": 0.1, "all methods": {"on_each_member's_sign": {"agree": 3, "disagree": 0}, "on_each_pair's_order": {"agree": 3, "disagree": 0}}, "HSE06 against r²SCAN": {"on_each_member's_sign": {"agree": 3, "disagree": 0}, "on_each_pair's_order": {"agree": 3, "disagree": 0}, "mean_difference": 0.03, "mean_absolute_difference_as_percent_of_the_mean_size": 4.6, "mean_absolute_difference_in_changes_between_members_as_percent_of_their_mean_size": 3.6}, "PBEsol against r²SCAN": {"on_each_member's_sign": {"agree": 3, "disagree": 0}, "on_each_pair's_order": {"agree": 3, "disagree": 0}, "mean_difference": -0.0833, "mean_absolute_difference_as_percent_of_the_mean_size": 12.8, "mean_absolute_difference_in_changes_between_members_as_percent_of_their_mean_size": 2.4}}}, {"quantity": "N 1s binding energy from the clean face's vacuum level, in eV", "methods_and_checks": ["Plane-wave PAW DFT in VASP 6.6.1, as the difference of total energies with and without a core hole, corrected on a surface for the hole's periodic images. Each functional takes the same structure, which r²SCAN+rVV10 in our DFT code relaxed, mostly from a learned potential's proposal. Each element's binding energies are tied to one measured line, so the functionals' agreement on their size shows little, and it's their changes between members that test them. The runs have a frozen core, and on our test molecules r²SCAN's 2p shifts of Al, Si, P and S were on average 6 to 7% larger than all-electron PySCF's, by up to 0.6 eV, and some metals' were off by as large a share or more. A small shift whose initial- and final-state parts nearly cancel can be off by a larger one. A member with unlike atoms of an element gives the sort that its note names. Unless the quantity names an element, that atom can be of another element from one member to the next, as the one that binds comes first. Outside metals each face has its own zero, its vacuum level, so a change of binding energy between faces includes that of their potentials, and spectra wouldn't show it as it stands. Members can differ in their site and coverage, and their own records have the known errors."], "members": [{"member": "NEtMe", "note": "1s of N in C9H24N3Zr, bonded to 2 C and Zr; its own record has a doubt; its sort is unchecked against measurements. Its energy was slow to settle, as La₂O₃'s is without a hole too.", "r²SCAN": 401.14, "HSE06": 401.19, "PBEsol": 401.29}, {"member": "NMe₂", "note": "1s of N in C6H18N3Zr, bonded to 2 C and Zr; its own record has a doubt; its sort is unchecked against measurements. Its energy was slow to settle, as La₂O₃'s is without a hole too.", "r²SCAN": 400.93, "HSE06": 400.97, "PBEsol": 401.08}], "agreement": {"margin": 0.1, "all methods": {"on_each_member's_sign": {"agree": 2, "disagree": 0}, "on_each_pair's_order": {"agree": 1, "disagree": 0}}, "HSE06 against r²SCAN": {"on_each_member's_sign": {"agree": 2, "disagree": 0}, "on_each_pair's_order": {"agree": 1, "disagree": 0}, "mean_difference": 0.045, "mean_absolute_difference_as_percent_of_the_mean_size": 0.0, "mean_absolute_difference_in_changes_between_members_as_percent_of_their_mean_size": 4.8}, "PBEsol against r²SCAN": {"on_each_member's_sign": {"agree": 2, "disagree": 0}, "on_each_pair's_order": {"agree": 1, "disagree": 0}, "mean_difference": 0.15, "mean_absolute_difference_as_percent_of_the_mean_size": 0.0, "mean_absolute_difference_in_changes_between_members_as_percent_of_their_mean_size": 0.0}}}, {"quantity": "C 1s binding energy from the clean face's vacuum level, in eV", "methods_and_checks": ["Plane-wave PAW DFT in VASP 6.6.1, as the difference of total energies with and without a core hole, corrected on a surface for the hole's periodic images. Each functional takes the same structure, which r²SCAN+rVV10 in our DFT code relaxed, mostly from a learned potential's proposal. Each element's binding energies are tied to one measured line, so the functionals' agreement on their size shows little, and it's their changes between members that test them. The runs have a frozen core, and on our test molecules r²SCAN's 2p shifts of Al, Si, P and S were on average 6 to 7% larger than all-electron PySCF's, by up to 0.6 eV, and some metals' were off by as large a share or more. A small shift whose initial- and final-state parts nearly cancel can be off by a larger one. A member with unlike atoms of an element gives the sort that its note names. Unless the quantity names an element, that atom can be of another element from one member to the next, as the one that binds comes first. Outside metals each face has its own zero, its vacuum level, so a change of binding energy between faces includes that of their potentials, and spectra wouldn't show it as it stands. Members can differ in their site and coverage, and their own records have the known errors."], "members": [{"member": "NEtMe", "note": "1s of C in C9H24N3Zr, bonded to 2 H, N and C; its own record has a doubt; its sort is unchecked against measurements. Its energy was slow to settle, as La₂O₃'s is without a hole too.", "r²SCAN": 289.43, "HSE06": 289.48, "PBEsol": 289.4}, {"member": "NMe₂", "note": "1s of C in C6H18N3Zr, bonded to 3 H and N; its own record has a doubt; its sort is unchecked against measurements. Its energy was slow to settle, as La₂O₃'s is without a hole too.", "r²SCAN": 288.96, "HSE06": 288.98, "PBEsol": 288.9}], "agreement": {"margin": 0.1, "all methods": {"on_each_member's_sign": {"agree": 2, "disagree": 0}, "on_each_pair's_order": {"agree": 1, "disagree": 0}}, "HSE06 against r²SCAN": {"on_each_member's_sign": {"agree": 2, "disagree": 0}, "on_each_pair's_order": {"agree": 1, "disagree": 0}, "mean_difference": 0.035, "mean_absolute_difference_as_percent_of_the_mean_size": 0.0, "mean_absolute_difference_in_changes_between_members_as_percent_of_their_mean_size": 6.4}, "PBEsol against r²SCAN": {"on_each_member's_sign": {"agree": 2, "disagree": 0}, "on_each_pair's_order": {"agree": 1, "disagree": 0}, "mean_difference": -0.045, "mean_absolute_difference_as_percent_of_the_mean_size": 0.0, "mean_absolute_difference_in_changes_between_members_as_percent_of_their_mean_size": 6.4}}}]}